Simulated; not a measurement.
{"formula": "Ga2AsP", "space_group": "R3m", "property": "relaxed structure and formation energy", "method": {"name": "r²SCAN", "program": "dft", "known_error": "On compounds other than oxides and halides in our tests, it missed measured formation enthalpies by 0.06 eV per atom and volumes by 1.6% on average. Its competing phases and elements may have used one too. Put on one zero, their energies agreed within 0.13 meV per atom in nine of ten, but about one magnetic run in fifty ended in another state."}, "notes": ["A learned potential took the relaxation's first steps, and DFT finished it. No distortion of lower symmetry was looked for, except any that an order of spins or orbitals brings, so the crystal may be unstable against one.", "The hull is built from a list of measured and predicted phases of these elements, in the same method. Most of those were relaxed by a learned potential and then loosely by DFT, which in a few left the potential's cell as it was.", "A label such as Ga1 counts that element's sites, in the structure's order.", "The relaxed crystal is itself among the listed phases, one from the Materials Project.", "The gap in r²SCAN is typically 20 to 30% too narrow, by our tests."], "values": {"formation_energy_eV_per_atom": -0.48, "energy_above_hull_meV_per_atom": 10, "cohesive_energy_eV_per_atom": 3.46, "band_gap_eV": 1.46, "gap_is_direct": true, "least_direct_gap_eV": 1.46, "density_g_per_cm3": 4.74, "volume_Å3_per_atom": 21.47, "magnetic_order": "none", "dimensions_of_bonding": 3, "is_polar": true, "nearest_neighbours_Å": {"Ga–P": 2.36, "Ga–As": 2.42}, "neighbours": {"Ga1": "1 P at 2.36 Å and 3 As at 2.42 Å [GaPAs₃ tetrahedron]", "Ga2": "3 P at 2.39 Å and 1 As at 2.45 Å [GaP₃As tetrahedron]", "As": "4 Ga (3 at 2.42 and 1 at 2.45 Å)", "P": "4 Ga (1 at 2.36 and 3 at 2.39 Å)"}, "shortest_distances_of_other_pairs_Å": {"Ga–Ga": 3.86}, "lowest_mixture_of_other_formulas": [{"formula": "GaAs", "space_group": "F-43m", "share_of_atoms": 0.5, "formation_energy_eV_per_atom": -0.454, "structure_is_from": "the Materials Project"}, {"formula": "GaP", "space_group": "F-43m", "share_of_atoms": 0.5, "formation_energy_eV_per_atom": -0.526, "structure_is_from": "the Materials Project"}], "energy_above_that_mixture_meV_per_atom": 10}, "measured": ["Measured on Ga2AsP (alloy, F-43m): band gap 2.0 eV (300 K).", "Measured on GaP0.5As0.5 (alloy, F-43m): smallest direct gap 2.04 eV (polycrystal, 1e+17 carriers per cm³, 300 K, electroreflectance)."], "structure": {"cell": {"a": 3.93, "c": 19.261}, "sites": [["Ga", "3a", 0, 0, 0], ["Ga", "3a", 0, 0, 0.4952], ["As", "3a", 0, 0, 0.6224], ["P", "3a", 0, 0, 0.1226]], "relaxed_in": "r²SCAN", "before_relaxation": {"source": "a calculated one from the Materials Project", "space_group": "R3m", "cell": {"a": 3.93, "c": 19.252}, "sites": [["Ga", "3a", 0, 0, 0], ["Ga", "3a", 0, 0, 0.4951], ["As", "3a", 0, 0, 0.6224], ["P", "3a", 0, 0, 0.1225]]}}, "notes_on_the_results": {"notes": ["Through its 3 As and 1 P, Ga1 shares corners with 12 Ga (Ga–P/As–Ga 108 to 111°). Through its 1 As and 3 P, Ga2 shares corners with 12 Ga (Ga–P/As–Ga 108 to 111°).", "The formation energy is relative to α-Ga, black As (not its usual form) and black P (measured enthalpies usually start from red P or else from white P, which lies higher).", "Another structure of this formula, one from Alexandria in space group I-42d, lies 6 meV per atom below the crystal. That structure has a formation energy of −0.486 eV per atom and 21.5 Å³ per atom, and is listed with 8 atoms in its primitive cell. On its own mesh of k-points, that structure's gap is 1.6 eV in r²SCAN.", "No moments survive from a start with parallel spins.", "The band gap is direct, at Γ."]}, "run_times": {"relaxation_and_ground_state": ["r²SCAN single point, 2 runs (4 atoms): 5 s (108 k-points, spin-polarised) and 8 s (500 k-points) on 4 vCPUs (Intel Xeon 6975P-C).", "r²SCAN relaxation (4 atoms, 108 k-points, 5 steps): 8 s on 4 vCPUs (Intel Xeon).", "r²SCAN single point with band energies, 2 runs (4 atoms, 108 k-points): 6 s (bands at 8 k-points) and 9 s (bands at 88 k-points) on 4 vCPUs (AMD EPYC).", "Together these used 2.4 vCPU-minutes."]}}